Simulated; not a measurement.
{"material": "amorphous Si₇₂Ca₁₇Y₁₁ oxide", "nominal_atomic_percent": {"Ca": 6.13, "O": 63.96, "Si": 25.95, "Y": 3.96}, "how_its_cells_were_made": "The learned potential PET-MAD-S 1.6 cooled 6 melts of about 100 atoms (starting temperature 4100 to 4500 K) at 89 to 98 K/ps, with its pressure corrected to DFT's, to 45% of their starting temperature, and then to 300 K in a few ps. VASP, in r²SCAN+rVV10 without spin, then relaxed each glass's atoms and volume at 0 K. Springs kept the hot anions from pairing. So fast a quench leaves more disorder than a real glass has, and the composition may really crystallise or unmix.", "cell": "Number 4 of 6. One cell's values scatter about the glass's.", "atoms_in_the_cell": {"Ca": 6, "O": 64, "Si": 26, "Y": 4}, "structure": {"method": "A learned potential's quench, last relaxed in r²SCAN+rVV10 by our DFT code.", "cubic_cell_side_angstrom": 11.3, "positions_angstrom": {"Ca": [[2.25, 7.42, 2.48], [6.06, 5.79, 1.97], [6.96, 10.31, 11.02], [10.21, 5.04, 9.55], [4.59, 7.96, 10.71], [9.17, 7.79, 1.44]], "O": [[5.13, 4.64, 9.76], [5.41, 9.63, 1.06], [6.22, 8.47, 6.53], [2.59, 2.76, 0.57], [10.65, 4.76, 0.57], [3.47, 0.04, 7.84], [2.89, 3.62, 3.14], [8.13, 6.24, 2.72], [0.72, 10.24, 1.99], [10.53, 2.28, 4.99], [7.43, 1.06, 0.94], [2.92, 6.09, 4.1], [1.68, 7.76, 8.68], [4.79, 7.23, 8.36], [6.45, 3.81, 0.73], [4.27, 2.51, 7.56], [9.33, 10.41, 10.91], [9.89, 10.21, 8.35], [1.26, 4.04, 5.08], [9.99, 2.31, 0.65], [7.08, 4.23, 4.0], [5.35, 8.88, 3.86], [7.38, 7.18, 8.61], [5.63, 2.24, 5.12], [2.41, 0.85, 2.8], [6.39, 4.27, 6.61], [3.76, 3.96, 5.54], [0.26, 9.27, 10.25], [2.54, 5.36, 7.74], [2.56, 9.84, 5.9], [7.49, 9.88, 4.77], [2.74, 0.04, 0.44], [9.35, 5.21, 4.99], [2.42, 8.11, 11.3], [1.07, 8.7, 4.11], [0.32, 0.61, 7.22], [11.26, 5.82, 7.69], [11.27, 9.41, 6.36], [4.93, 1.62, 1.0], [3.22, 1.22, 5.58], [1.86, 2.08, 8.63], [3.96, 1.48, 9.99], [6.03, 9.34, 9.23], [9.17, 6.95, 10.6], [9.34, 0.08, 6.1], [5.06, 10.66, 5.77], [1.59, 7.31, 6.22], [1.83, 5.21, 1.25], [0.54, 3.15, 2.29], [8.07, 9.9, 2.03], [0.27, 11.25, 4.36], [8.85, 0.54, 3.64], [10.71, 2.96, 8.27], [9.92, 9.39, 3.55], [6.6, 6.89, 11.25], [0.55, 6.5, 10.53], [3.22, 9.61, 2.5], [0.03, 7.08, 1.79], [4.49, 7.38, 1.91], [11.21, 0.63, 9.78], [8.1, 2.37, 5.61], [9.32, 3.87, 2.71], [6.6, 2.39, 10.15], [7.79, 4.89, 9.88]], "Si": [[3.51, 1.46, 0.23], [3.36, 1.52, 8.52], [2.3, 10.84, 1.93], [8.53, 4.99, 3.65], [6.38, 2.14, 0.48], [3.58, 11.0, 6.27], [6.0, 9.42, 5.24], [9.23, 1.34, 5.08], [2.66, 4.62, 4.49], [4.27, 2.48, 5.92], [1.27, 7.99, 10.21], [0.16, 9.92, 3.52], [8.46, 10.19, 3.55], [1.33, 8.79, 5.73], [10.52, 10.42, 9.82], [1.45, 6.5, 7.64], [2.03, 3.67, 1.77], [6.83, 3.36, 5.39], [10.54, 10.72, 6.95], [7.7, 6.6, 10.11], [6.11, 8.15, 8.16], [6.47, 4.02, 10.31], [4.75, 8.92, 2.32], [0.43, 5.97, 0.75], [10.37, 3.51, 1.58], [0.29, 1.64, 8.52]], "Y": [[10.73, 4.22, 6.24], [4.66, 5.16, 7.72], [1.28, 1.83, 4.3], [9.42, 0.44, 1.3]]}}, "density": {"method": "The volume that VASP's r²SCAN+rVV10 gave after the learned potential's quench.", "known_error": "It was 4% from the measured density (root mean square) in 45 oxide glasses and dense films.", "g_per_cm3": 2.7}, "thermal_conductivity": {"method": "Calculated by the harmonic theory of Allen and Feldman, in r²SCAN+rVV10 without spin, by our plane-wave PAW DFT code. That relaxed the cell's atoms again at its volume, to 0.003 eV/Å, and found its force constants by perturbation theory, at 500 eV and Γ. They were interpolated to 4×4×4 wavevectors, with the long-ranged forces of the Born charges. A mode's diffusivity sums its couplings to the others by the heat flux, and we gave that sum's delta function a Gaussian's standard deviation of 1.4 meV, which is four spacings of the lower half of the modes. The modes have Bose–Einstein statistics, and the structure is frozen at every temperature. Anharmonicity, the long free paths of sound waves, any electrons' heat and a film's interfaces are left out.", "known_error": "It usually reads low, and it failed its check on films. For about 55 bulk oxide glasses at room temperature, it gave a median 0.8 of the measured value, and 0.65 to 1.1 for eight in ten. About a quarter of those were measured as diffusivities, which we multiplied by our own heat capacities. For 19 oxide and nitride films the median was 0.8 too, but that range was 0.5 to 1.6, and it predicted the changes between one laboratory's films no better than assuming none. In–Zn and In–Ga–Zn oxides read 0.45 to 0.75, and no oxide of Hf or Zr could be checked. Other temperatures are nearly unchecked, and the cold values can be much lower still, as Si₃N₄'s was at 100 K.", "at_300_k_w_per_m_k": 0.723, "along_x_y_and_z_at_300_k_w_per_m_k": [0.734, 0.692, 0.744], "by_temperature_w_per_m_k": {"100 K": 0.395, "150 K": 0.527, "200 K": 0.614, "250 K": 0.676, "300 K": 0.723, "400 K": 0.789, "500 K": 0.83, "600 K": 0.858}}, "dielectric_response": {"method": "Perturbation theory in r²SCAN+rVV10 by our DFT code, on a shifted 2×2×2 mesh, with the ions' part from the harmonic modes at Γ. One soft mode can dominate that part in a cell.", "known_error": "These weren't themselves checked against measurements. In 356 oxide cells both constants were a median 2% above those of a method in VASP, whose static constant erred by about 25% against measured oxides. That one was 1.6 to 1.8 times too high for five of nine films with much La or Zr, and only 0.4 to 0.6 of the four highest measured constants, those of Nb₂O₅, SrTa₂O₆, LaLuO₃ and a bismuth borate.", "electronic_dielectric_constant": 2.47, "static_dielectric_constant": 6.22, "mean_born_charges_e": {"Ca": 2.34, "O": -1.72, "Si": 3.17, "Y": 3.5}}, "run_times": ["r²SCAN+rVV10 relaxation, perturbation theory with a field and Allen–Feldman sums in our DFT code (100 atoms): 452 s on 16 vCPUs (AMD EPYC)."]}